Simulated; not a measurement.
{"formula": "SrAg2Sb2", "space_group": "P4/nmm", "property": "electric field gradients and quadrupole couplings", "method": {"name": "r²SCAN+rVV10", "program": "dft", "known_error": "In our tests on 74 crystals, 83 quadrupole couplings of various elements lay typically 10% from the measured ones, and within 25% four times in five, though small ones can be far off."}, "notes": ["The gradients are for atoms at rest. Vzz is the tensor's principal value of largest size. A coupling is the size of eQVzz/h, for the isotope's tabulated quadrupole moment Q (Stone, IAEA, INDC(NDS)-0833, 2021). A site's number counts its element's sites in the structure's order.", "Spin–orbit coupling is left out, which can move the gradients at and beside Sb. In our tests it moved some heavy elements' by next to nothing, and Bi's in Bi₂Se₃ by over half."], "caution": "Some of these results are doubtful; see the notes after them.", "structure": {"origin_choice": 2, "cell": {"a": 4.648, "c": 11.905}, "sites": [["Sr", "2c", 0.25, 0.25, 0.2374], ["Ag", "2a", 0.75, 0.25, 0], ["Ag", "2c", 0.25, 0.25, 0.6398], ["Sb", "2b", 0.75, 0.25, 0.5], ["Sb", "2c", 0.25, 0.25, 0.8639]], "relaxed_in": "r²SCAN+rVV10", "starting_structure": "a calculated one from the Alexandria database"}, "values": {"sites": {"Sr": {"Vzz_1e21_V_per_m2": 2.24, "asymmetry": 0.0, "isotope": "87Sr", "quadrupole_coupling_size_MHz": 16.5, "highest_NQR_line_MHz": 2.75}, "Ag1": {"Vzz_1e21_V_per_m2": -1.87, "asymmetry": 0.0}, "Ag2": {"Vzz_1e21_V_per_m2": -6.84, "asymmetry": 0.0}, "Sb1": {"Vzz_1e21_V_per_m2": -24.7, "asymmetry": 0.0, "Vzz_axis": "along c", "isotope": "121Sb", "quadrupole_coupling_size_MHz": 325, "highest_NQR_line_MHz": 97.4}, "Sb2": {"Vzz_1e21_V_per_m2": 3.74, "asymmetry": 0.0, "Vzz_axis": "along c (towards a neighbouring Ag)", "isotope": "121Sb", "quadrupole_coupling_size_MHz": 49.1, "highest_NQR_line_MHz": 14.7}}}, "ground_state": {"method": "r²SCAN+rVV10", "program": "dft", "energy_above_hull_meV_per_atom": 33, "magnetic_order": "none"}, "notes_on_the_results": {"notes": ["At Sb2, a coarser mesh of k-points changes the gradient by 6%.", "By Löwdin's projections, Sb1's p orbital along the axis of Vzz holds 1.40 electrons, and the two across it 1.09 each on average; Sb2's p orbital along the axis of Vzz holds 1.34 electrons, and the two across it 1.37 each on average. These counts move charge from anions to cations, so they compare only between sites with like neighbours, and to about 0.03 electron. In our tests such counts followed large changes of a gradient, but not always those of about 10%.", "At Sr, Ag1 and Ag2, a coarser mesh of k-points may change the gradient by up to a quarter, or by 0.04 × 10²¹ V/m² where it is small."]}, "run_times": {"this_property": ["r²SCAN+rVV10 single point with electric field gradients, 2 runs (10 atoms): 13 s (726 k-points) and 20 s (1,568 k-points) on 16 vCPUs (AMD EPYC).", "r²SCAN+rVV10 single point (10 atoms, 384 k-points): 35 s on 4 vCPUs (AMD EPYC).", "Together these used 11 vCPU-minutes."]}}